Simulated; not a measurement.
{"formula": "LaNi2In5", "space_group": "Immm", "property": "relaxed structure and formation energy", "method": {"name": "r²SCAN", "program": "dft", "known_error": "On alloys and other crystals with few anions or none in our tests, it missed measured formation enthalpies by 0.05 eV per atom and volumes by 1.5% on average. Its competing phases and elements may have used any of our builds. Put on one zero, their energies agreed within 0.13 meV per atom in nine of ten, but about one magnetic run in fifty ended in another state."}, "notes": ["A learned potential took the relaxation's first steps, and DFT finished it. No distortion of lower symmetry was looked for, except any that an order of spins or orbitals brings, so the crystal may be unstable against one.", "The hull is built from a list of measured and predicted phases of these elements, in the same method. Most of those were relaxed by a learned potential and then loosely by DFT, which in a few left the potential's cell as it was.", "In our tests the cohesive energies of 22 transition metals missed by 0.4 eV per atom on average, and a compound carries its elements' errors in proportion.", "The states at the Fermi level are averaged over about 0.1 eV.", "A label such as In1 counts that element's sites, in the structure's order.", "The formation energy is relative to double hcp La, ferromagnetic fcc Ni and tetragonal In.", "Our list of phases has no other structure of this formula, so none was compared."], "structure": {"cell": {"a": 4.319, "b": 7.638, "c": 10.42}, "sites": [["La", "2a", 0, 0, 0], ["Ni", "4j", 0.5, 0, 0.2595], ["In", "2d", 0.5, 0, 0.5], ["In", "8l", 0, 0.1966, 0.3432]], "relaxed_in": "r²SCAN", "before_relaxation": {"source": "a calculated one from the Open Quantum Materials Database", "space_group": "Immm", "cell": {"a": 4.353, "b": 7.743, "c": 10.468}, "sites": [["La", "2a", 0, 0, 0], ["Ni", "4j", 0.5, 0, 0.257], ["In", "2d", 0.5, 0, 0.5], ["In", "8l", 0, 0.1966, 0.3438]]}}, "values": {"formation_energy_eV_per_atom": -0.385, "energy_above_hull_meV_per_atom": 41, "cohesive_energy_eV_per_atom": 3.54, "band_gap_eV": 0.0, "states_at_fermi_level_per_eV_per_atom": 0.35, "unenhanced_sommerfeld_coefficient_mJ_per_K2_per_mol_of_atoms": 0.84, "density_g_per_cm3": 8.02, "volume_Å3_per_atom": 21.48, "magnetic_order": "none", "dimensions_of_bonding": 3, "is_polar": false, "nearest_neighbours_Å": {"Ni–In": 2.51, "La–Ni": 3.46}, "neighbours": {"La": "4 Ni at 3.46 Å and 14 In (8 at 3.56, 2 at 3.82 and 4 at 3.88 Å)", "Ni": "7 In (1 at 2.51, 2 at 2.55 and 4 at 2.77 Å) and 2 La at 3.46 Å", "In1": "2 Ni at 2.51 Å (180° apart), 8 In at 3.10 Å and 2 La at 3.82 Å", "In2": "3 Ni (1 at 2.55 and 2 at 2.77 Å), 6 In at 3.00 to 3.27 Å and 3 La (2 at 3.56 and 1 at 3.88 Å)"}, "lowest_mixture_of_other_formulas": [{"formula": "LaNiIn4", "space_group": "Cmcm", "share_of_atoms": 0.75, "formation_energy_eV_per_atom": -0.494, "structure_is_from": "the Materials Project"}, {"formula": "NiIn", "space_group": "P6/mmm", "share_of_atoms": 0.25, "formation_energy_eV_per_atom": -0.222, "structure_is_from": "the Materials Project"}], "energy_above_that_mixture_meV_per_atom": 41}, "notes_on_the_results": {"notes": ["The relaxed crystal is itself among the listed phases, one built by analogy with a form of LaNi₂Al₅.", "No lower state came from starting with parallel or opposed spins."]}, "run_times": {"relaxation_and_ground_state": ["The learned potential PET-OMat, first guess at the structure, which DFT may not use (8 atoms): 11 s on 4 vCPUs (AMD EPYC).", "r²SCAN single point, 7 runs (8 atoms): from 10 s (192 k-points, light settings) to 20 s (540 k-points) on 4 vCPUs (AMD EPYC), summing to 1.7 min.", "r²SCAN single point, 4 runs (16 atoms, 96 k-points, spin-polarised, light settings): 10 to 14 s each on 16 vCPUs (AMD EPYC), summing to 45 s.", "r²SCAN relaxation (8 atoms, 288 k-points, 5 steps): 10 s on 16 vCPUs (AMD EPYC).", "r²SCAN single point with band energies (8 atoms, 288 k-points, bands at 228 k-points): 10 s on 16 vCPUs (AMD EPYC).", "Together these used 25 vCPU-minutes."]}}